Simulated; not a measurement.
{"formula": "FeRh4Zn2In", "space_group": "P4/mmm", "property": "Bader charges", "method": {"name": "r²SCAN, with Bader's analysis of the density", "program": "our DFT code", "known_error": "In our tests on over 100 crystals, our DFT code's and VASP's mean charges of an element differed by 0.01 e in the median, and by about 0.3 e at most, in perchlorates, where our DFT code's match a calculation with all the electrons."}, "notes": ["A Bader charge is not an oxidation state: in a salt it's usually smaller, and in an alloy it also counts how the atoms share the space.", "Our own script averages the atoms' charges, and gives any maximum of the density on a bond between two like atoms of a non-metal or metalloid to those atoms.", "Electrons between the atoms, as in an electride, count as an atom's unless the density has a maximum there.", "The remaining notes are on the crystal's structure and ground state.", "r²SCAN puts the magnetic metals Cr, Fe and Co too low in energy beside many of their compounds, so one that has been made can seem unstable, most of all where that element is among its competing phases.", "r²SCAN can give a metal moments that are too large, or that the real one lacks, and can choose the wrong order."], "values": {"mean_charges_e": {"Fe": 0.76, "Rh": -0.58, "Zn": 0.44, "In": 0.71}, "mean_basin_volumes_Å3": {"Fe": 10.3, "Rh": 16.7, "Zn": 10.9, "In": 13.8}}, "structure": {"cell": {"a": 4.286, "c": 6.14}, "sites": [["Fe", "1a", 0, 0, 0], ["Rh", "4i", 0, 0.5, 0.2383], ["Zn", "1b", 0, 0, 0.5], ["Zn", "1c", 0.5, 0.5, 0], ["In", "1d", 0.5, 0.5, 0.5]], "relaxed_in": "r²SCAN", "starting_structure": "a calculated one from the Open Quantum Materials Database"}, "ground_state": {"method": "r²SCAN", "program": "our DFT code", "energy_above_hull_meV_per_atom": 25, "magnetic_order": "ferromagnetic"}, "run_times": {"this_property": ["Our DFT code, r²SCAN single point with Bader charges (8 atoms, 768 k-points, spin-polarised): 70 s on 4 vCPUs (AMD EPYC)."]}}